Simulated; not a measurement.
{"formula": "Mg2HfAu3", "space_group": "P4/mmm", "property": "relaxed structure and formation energy", "method": {"name": "r²SCAN", "program": "our DFT code", "known_error": "On alloys and other crystals with few anions or none in our tests, it missed measured formation enthalpies by 0.05 eV per atom and volumes by 1.5% on average. Its competing phases and elements may have used any of our builds. Put on one zero, their energies agreed within 0.13 meV per atom in nine of ten, but about one magnetic run in fifty ended in another state."}, "notes": ["A learned potential took the relaxation's first steps, and DFT finished it. No distortion of lower symmetry was looked for, except any that an order of spins or orbitals brings, so the crystal may be unstable against one.", "The values with spin–orbit coupling rest on a further run, with no atom moved and the spins started along c. All the others leave it out. In our tests on six compounds, our DFT code and VASP differed by 0.01 eV per atom on average in the coupling's effect on the formation energy.", "The hull is built from a list of measured and predicted phases of these elements, in the same method. Most of those were relaxed by a learned potential and then loosely by DFT, which in a few left the potential's cell as it was.", "In our tests the cohesive energies of 22 transition metals missed by 0.4 eV per atom on average, and a compound carries its elements' errors in proportion.", "The states at the Fermi level are averaged over about 0.1 eV.", "A label such as Au1 counts that element's sites, in the structure's order.", "The formation energy is relative to hcp Mg, hcp Hf and fcc Au.", "Our list of phases has no other structure of this formula, so none was compared.", "r²SCAN can give a metal moments that are too large, or that the real one lacks, and can choose the wrong order."], "caution": "Some of these results are doubtful; see the notes after them.", "values": {"formation_energy_eV_per_atom": -0.566, "energy_above_hull_meV_per_atom": 35, "cohesive_energy_eV_per_atom": 3.91, "band_gap_eV": 0.0, "states_at_fermi_level_per_eV_per_atom": 0.4, "unenhanced_sommerfeld_coefficient_mJ_per_K2_per_mol_of_atoms": 0.95, "density_g_per_cm3": 12.49, "volume_Å3_per_atom": 18.13, "magnetic_order": "antiferromagnetic", "kind_of_order_is_decided_in_this_method": false, "net_moment_μB_per_formula_unit": 0.0, "formation_energy_with_spin_orbit_eV_per_atom": -0.581, "band_gap_with_spin_orbit_eV": 0.0, "states_at_fermi_level_with_spin_orbit_per_eV_per_atom": 0.42, "dimensions_of_bonding": 3, "is_polar": false, "nearest_neighbours_Å": {"Mg–Au": 2.83, "Hf–Au": 2.92}, "neighbours": {"Mg": "8 Au (4 at 2.83 and 4 at 2.86 Å) and 4 Mg at 3.23 Å", "Hf": "8 Au at 2.92 Å and 4 Hf at 3.23 Å", "Au1": "8 Mg at 2.83 Å and 4 Au at 3.23 Å", "Au2": "4 Mg at 2.86 Å, 4 Hf at 2.92 Å and 4 Au at 3.23 Å"}, "shortest_distances_of_other_pairs_Å": {"Mg–Hf": 3.55}, "lowest_mixture_of_other_formulas": [{"formula": "MgAu", "space_group": "Pm-3m", "share_of_atoms": 0.667, "formation_energy_eV_per_atom": -0.61, "structure_is_from": "the Materials Project"}, {"formula": "HfAu", "space_group": "P4/nmm", "share_of_atoms": 0.333, "formation_energy_eV_per_atom": -0.584, "structure_is_from": "the Materials Project"}], "energy_above_that_mixture_meV_per_atom": 35}, "structure": {"cell": {"a": 3.226, "c": 10.453}, "sites": [["Mg", "2g", 0, 0, 0.3397], ["Hf", "1a", 0, 0, 0], ["Au", "1d", 0.5, 0.5, 0.5], ["Au", "2h", 0.5, 0.5, 0.1748]], "relaxed_in": "r²SCAN", "before_relaxation": {"source": "a calculated one from the Alexandria database", "space_group": "P4/mmm", "cell": {"a": 3.303, "c": 10.258}, "sites": [["Mg", "2g", 0, 0, 0.338], ["Hf", "1a", 0, 0, 0], ["Au", "1d", 0.5, 0.5, 0.5], ["Au", "2h", 0.5, 0.5, 0.1714]]}}, "notes_on_the_results": {"notes": ["The magnetic order is undecided, since the lowest states are too close to rank with confidence."]}, "run_times": {"relaxation_and_ground_state": ["The learned potential PET-MAD, first guess at the structure, which DFT may not use (6 atoms): 14 s on 4 vCPUs (AMD EPYC).", "Our DFT code, r²SCAN single point, 9 runs: from 7 s (6 atoms, 100 k-points, spin-polarised) to 30 s (12 atoms, 144 k-points, spin-polarised, light settings) on 4 vCPUs (AMD EPYC), summing to 2.9 min.", "Our DFT code, r²SCAN single point, 2 runs (spin-polarised): 30 s (24 atoms, 96 k-points, light settings) and 37 s (12 atoms, 512 k-points) on 16 vCPUs (AMD EPYC).", "Our DFT code, r²SCAN relaxation, 4 runs (spin-polarised): from 11 s (6 atoms, 384 k-points, 5 steps) to 4.3 min (24 atoms, 256 k-points, 6 steps) on 16 vCPUs (AMD EPYC), summing to 7.2 min.", "Our DFT code, r²SCAN single point, 2 runs (12 atoms, 144 k-points, spin-polarised, light settings): 26 to 39 s each on 4 vCPUs (AMD EPYC).", "Our DFT code, r²SCAN single point with band energies (12 atoms, 512 k-points, bands at 126 k-points, spin-polarised): 46 s on 16 vCPUs (AMD EPYC).", "Our DFT code, r²SCAN single point with density of states (12 atoms, 98 k-points, 784-point k-mesh for the density of states, spin-polarised): 22 s on 16 vCPUs (AMD EPYC).", "Our DFT code, r²SCAN+SOC single point with density of states (12 atoms, 98 k-points, 784-point k-mesh for the density of states): 53 s on 16 vCPUs (AMD EPYC).", "Together these used 3.0 vCPU-hours."]}}